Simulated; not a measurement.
{"formula": "YNi4B2", "space_group": "P4_2/mnm", "property": "orbital make-up of the electronic states", "method": {"name": "r²SCAN, with Löwdin's projections of the states", "program": "our DFT code", "known_error": "In our tests on 61 crystals, our DFT code and VASP agreed within 0.05 eV on a centre and 1 point on a share nine times in ten, but another choice of orbitals often changes a share by 10 to 60% of itself, and typically moves a centre by 0.1 eV, or by 0.3 for an early metal's d and 0.7 for a metal's p."}, "notes": ["Our DFT code projects the states on free atoms' orbitals, made orthogonal by Löwdin's method, and our own script averages over energy, so counts and shares are approximate.", "A shell's centre is the mean energy of the middle 80% of its filled states, over all its element's atoms, and its marks are the means around their 10% and 90% points. Its count includes its share of the bonds, so a formally empty shell has one too.", "Energies are from the Fermi level, and states are counted down to −12 eV, or −17 for Y 4d and B 2p. A shell may have gaps between its marks, so its centre is a mean and needn't be a level. Weight in a distant band can pull a mark far out, and the centre too.", "Densities of states are of both spins, and are converged to about 5%, except beside narrow peaks and in dips. Those at the Fermi level are averaged over about 0.1 eV, so beside a steep edge they take in its tail.", "The rest of the states lies in shells that aren't named, such as most elements' outer s, or in no orbital, as between the atoms. Most metals' empty p shells aren't projected on, so their neighbours' counts and shares take in part of that weight.", "The d shell of Y is wide enough to take in part of the neighbours' states, so its weight in the filled states and at the Fermi level can be too high."], "values": {"filled_shells": {"Y 4d": {"electrons_per_atom": 2.3, "centre_eV": -3.47, "lower_mark_eV": -8.1, "upper_mark_eV": -0.7}, "Ni 3d": {"electrons_per_atom": 8.8, "centre_eV": -2.29, "lower_mark_eV": -4.2, "upper_mark_eV": -0.8}, "B 2p": {"electrons_per_atom": 2.7, "centre_eV": -3.76, "lower_mark_eV": -5.8, "upper_mark_eV": -1.1}}, "states_at_the_fermi_level_per_eV_per_atom": 0.47, "mean_states_per_eV_per_atom_in_ranges_from_the_fermi_level": {"−1.5 to 0 eV": 1.11, "−0.3 to 0 eV": 0.59, "0 to 0.3 eV": 0.44, "0 to 1.5 eV": 0.49}, "shares_at_the_fermi_level_percent": {"Ni 3d": 62, "B 2p": 18, "Y 4d": 11, "the rest": 10}, "states_at_the_fermi_level_per_eV_per_atom_of_its_element": {"Y 4d": 0.35, "Ni 3d": 0.5, "B 2p": 0.29}}, "structure": {"cell": {"a": 6.832, "c": 3.28}, "sites": [["Y", "2a", 0, 0, 0], ["Ni", "8i", 0.1678, 0.5848, 0], ["B", "4f", 0.2737, 0.2737, 0]], "relaxed_in": "r²SCAN", "starting_structure": "a calculated one from the Alexandria database"}, "ground_state": {"method": "r²SCAN", "program": "our DFT code", "energy_above_hull_meV_per_atom": 83, "magnetic_order": "none"}, "notes_on_the_results": {"notes": ["Within 1.5 eV of the Fermi level the density of states, per eV and atom and averaged over about 0.1 eV, is highest (1.82) at −1.10 eV. Within 1.5 eV of the Fermi level it is lowest (0.40) at +1.15 eV."]}, "run_times": {"this_property": ["Our DFT code, r²SCAN single point with density of states (14 atoms, 275 k-points, 2,000-point k-mesh for the density of states): 28 s on 16 vCPUs (Intel Xeon)."]}}